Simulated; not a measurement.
{"formula": "Rb2PaOCl5", "space_group": "I4mm", "property": "effective masses", "method": {"name": "r²SCAN+rVV10 without spin–orbit coupling or phonons, as the bare bands' conductivity masses, averaged over each edge's carriers at 300 K", "program": "The DFT code and BoltzTraP2 26.3.1"}, "notes": ["A carrier's mass is the harmonic mean over directions.", "The distance to the next band is the least at one k-point, among the states within 0.1 eV of the edge.", "A density-of-states mass gives the effective density of states at 300 K, and can lie under the conductivity mass where a band isn't parabolic.", "Values are capped at 50 mₑ. A heavier mass is only rough, and the interpolation's noise can make it far too light.", "In reality an actinide's 5f bands are much changed by spin–orbit coupling and by correlation, which are left out, so the figures for any edge that is made of them are only a rough guide.", "Coordinates of k are in the reciprocal axes of the conventional cell.", "The remaining notes are on the crystal's structure and ground state.", "Few compounds of Pa have been made, so a missing competing phase is likelier than usual.", "Where empty 5f levels set the gap, that in r²SCAN+rVV10 can be far narrower than a hybrid functional's, and we haven't tested it against measurement.", "With spin–orbit coupling a gap in r²SCAN+rVV10 is usually too narrow, so it needn't be nearer the real one than the gap without."], "caution": "Some of these results are doubtful; see the notes after them.", "values": {"electron_mass_mₑ": "over 50", "electron_masses_by_direction_mₑ": {"in the ab plane": "over 50", "along c": "over 50"}, "electron_density_of_states_mass_mₑ": 27, "effective_density_of_conduction_states_at_300_K_per_cm3": 3.6e+21, "conduction_bottom_at": "Γ", "distance_to_the_next_conduction_band_eV": 0.2, "hole_mass_mₑ": 8.5, "hole_masses_by_direction_mₑ": {"in the ab plane": 12, "along c": 5.3}, "hole_density_of_states_mass_mₑ": 13, "effective_density_of_valence_states_at_300_K_per_cm3": 1.2e+21, "valence_top_at": "near k = (0.18, 0.18, 1)", "distance_to_the_next_valence_band_eV": 0.04}, "structure": {"cell": {"a": 7.341, "c": 9.705}, "sites": [["Rb", "4b", 0, 0.5, 0], ["Pa", "2a", 0, 0, 0.2362], ["O", "2a", 0, 0, 0.0467], ["Cl", "2a", 0, 0, 0.5042], ["Cl", "8c", 0.2554, 0.2554, 0.2538]], "relaxed_in": "r²SCAN+rVV10", "starting_structure": "a calculated one from the Alexandria database"}, "ground_state": {"method": "r²SCAN+rVV10", "program": "dft", "energy_above_hull_meV_per_atom": 47, "magnetic_order": "none"}, "notes_on_the_results": {"notes": ["Electrons, whose edge lies at Γ: 260 mₑ in the ab plane and 480 along c, with a harmonic mean of 310. Their density-of-states mass, with all bands and valleys, is 27.2 mₑ. At the edge's own wavevector, the next band lies 0.26 eV higher. Among the states within 0.1 eV of the edge, that vertical distance falls to about 0.20 eV.", "HSE06 puts the valence top at Γ, so the holes' masses may differ from these.", "With spin–orbit coupling the conduction bottom is at a point near k = (0.17, 0.17, 0), so the electrons' masses may differ from these."], "on_the_method": {"known_error": "We have no test on bands as narrow as its electrons' and holes', whose masses depend strongly on the functional, and whose real carriers often hop as small polarons."}}, "run_times": {"this_property": ["r²SCAN+rVV10 single point with band energies, 2 runs (9 atoms, 45 k-points): 8 s (bands at 1 k-point) and 10 s (bands at 27 k-points) on 4 vCPUs.", "r²SCAN+rVV10 single point with band energies, 4 runs (9 atoms, 45 k-points): from 11 s (bands at 76 k-points) to 37 s (bands at 320 k-points) on 16 vCPUs (Intel Xeon), summing to 1.7 min.", "BoltzTraP2, band interpolation and Boltzmann transport (9 atoms, 8 bands, 223 irreducible k-points): 5 s on 4 vCPUs (AMD EPYC).", "Together these used 29 vCPU-minutes."]}}